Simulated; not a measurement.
{"formula": "GaSb", "crystal": "GaSb", "space_group": "F-43m", "property": "how much a point defect lowers the lattice thermal conductivity", "of": {"defect": "Sn on Sb's site", "site": "4c (0.25, 0.25, 0.25)", "charge": -1, "unpaired_electrons": 0, "guest's_distance_from_that_site_in_r²SCAN_Å": 0.01, "masses_amu": {"Sn": 118.7, "Sb": 121.8}, "1e20_per_cm3_as_percent_of_the_atoms": 0.29}, "series": ["Defects on Sb's site in GaSb, at a charge of −1, as scatterers of heat", "Sn on Sb's site in GaSb, at each charge, as a scatterer of heat", "Sn on Sb's site in different crystals, at a charge of −1, as a scatterer of heat"], "method": {"programs": "VASP 6.6.1 for the forces, phono3py 4.13 for three-phonon scattering and the Boltzmann equation, FourPhonon 1.3 for four-phonon scattering, and our own scripts for the sum over the three lowest branches, isotope scattering (by Tamura's formula), relaxations, force constants and T-matrix", "steps": ["The defect's spin and starting structure were taken from a separate search of ours in VASP, among several structures. By that search's energies in r²SCAN+rVV10, set against HSE06's band edges, this is its stable charge for Fermi levels from 0.02 to 0.88 eV above the valence-band top, in a gap of 0.88 eV.", "It was relaxed in r²SCAN in supercells of 64 and 216 sites, and from r²SCAN's structure in HSE06 and in PBEsol in 64, each at that method's own lattice constants, in a uniform background charge. Since one k-point can distort a defect in the small supercell, r²SCAN relaxed it there with 4 symmetric ones, and the force that one alone then leaves was taken out of the other two methods' relaxations. Its distances and stretching constants are given for the large supercell in r²SCAN, and for the small one in the other two.", "In each of those, force constants were calculated for the guest and its first neighbours, and for any far-moved or spin-bearing atoms and their neighbours, by moves of ±0.02 Å, with symmetry used for equivalent atoms. In r²SCAN's small supercell that was done for the nearest 17 atoms, out to about the second neighbours, and every method takes the outer ones' part from there. HSE06 and PBEsol take the change from the small supercell to the large one from r²SCAN. Further out, to about 12 Å, the change in the force constants comes from the defect's strain and the pure crystal's third-order constants.", "Each phonon's rate of scattering is the T-matrix's, which holds to all orders for one defect in an endless crystal (after Mingo and others, 2010). It's averaged over the defect's orientations, multiplied by the concentration, and added to the phonon's other rates. A rate that is given for a frequency is a weighted mean over the phonons within about 12% of it, each scaled to it as the fourth power (or within about 20% and as the square, for the pure crystal's). So near a sharp resonance it can be far from the rate at that very frequency. Mass and bonds interfere, so their separate parts don't add up to the whole. A resonance here is a frequency at which one scattering channel's phase shift rises through an odd multiple of π/2, where that channel scatters as strongly as it can. It may be sharp or very broad, and is counted only if the shift goes on by at least 0.1π before it falls back. The shifts are found with the crystal's spectrum smoothed over about 0.2% of its highest frequency, so a resonance that needs a sharper feature of that spectrum, such as a flat band's edge, isn't counted. In 200 tests on coarser grids of frequencies and wavevectors, 96% gave the same result within 3%. In the others the lowest resonance moved by up to 60%, or was found on only one grid.", "The pure crystal was relaxed in each method, at 0 K and with no thermal expansion. HSE06's was relaxed in r²SCAN with the hybrid's change in the forces and stress added, as found in a supercell of 64 atoms.", "Its harmonic force constants come from moving each atom by ±0.02 Å, in r²SCAN in a supercell of 216 atoms. HSE06's and PBEsol's are those, plus the method's own difference from r²SCAN in 64 atoms. Each supercell has one k-point, away from Γ, and a cutoff of 420 eV. The host's Ga has its d shell in the PAW core. The dipoles' long-range part has VASP's Born charges in PBEsol, and the electronic permittivity in r²SCAN from our DFT code. It's multiplied by 1.07 in HSE06 and 0.92 in PBEsol, as fitted to their distant force constants.", "Its third- and fourth-order constants were fitted to the forces in small, randomly shaken supercells, in r²SCAN and in PBEsol. HSE06 has no fit of its own. It takes r²SCAN's, with the third order multiplied by 1.07, the ratio of the two methods' cubic forces in one shaken supercell.", "The conductivity is the lattice's alone, with three-phonon, four-phonon and natural isotope scattering, and is a mean over directions unless one is named. Relaxation times were summed over a mesh of 29,791 wavevectors, except in the three lowest branches, which our own script summed over 6,000 distinct ones that crowd towards Γ. There the three- and four-phonon rates are interpolated, with the three-phonon ones near Γ calculated on meshes two and four times as fine. For longer waves than were calculated, both are taken to fall as the square of the frequency. What the full solution of the Boltzmann equation adds to the relaxation times' result was taken from a mesh of 9,261 wavevectors, and the tunnelling between branches was added."], "known_error": "This method missed our pass mark against measurements at 300 K. For 11 impurities that give few free carriers, r²SCAN's added thermal resistivity is typically off by a factor of 1.6, either way, where the mark was 1.5. The worst three are off by 2.5 to 3, and the conductivity itself typically by 22%. Of 21 pairs of their samples that differ clearly, 15 are in the right order. A twelfth impurity gave no result. It's much worse for dopants that give free carriers. For five in Si, 3C-SiC and GaN, the measured added resistivity is typically four times r²SCAN's, and can be far more, probably because the carriers' own scattering is left out. So these values aren't those of a crystal with that many free carriers. The change in the force constants is cut off beyond the nearest atoms, in every method alike. Against r²SCAN's own forces for a frozen sound wave, on ten dopants, that put the bonds' part of the scattering off by about 10% in the middle of the acoustic band, and by a typical factor of 1.5 (2.7 at worst) at the lowest frequencies tested, either way. Against published calculations of 12 defects, r²SCAN's added resistivity is within 40% for nine. For three shallow dopants it's about two to four times smaller than theirs, which we haven't explained."}, "results": {"r²SCAN": {"mean_conductivity_at_300_K_without_free_carriers_W_per_m_K": {"pure": 36.0, "1e17 per cm³": 36.0, "1e18 per cm³": 35.9, "1e19 per cm³": 35.5, "1e20 per cm³": 32.4, "1e21 per cm³": 22.2}, "defects_per_cm3_that_lower_it_by": {"a tenth": 1e+20, "half": "over 1e21"}, "with_1e20_defects_per_cm3": {"fall_at_300_K_percent": 10, "added_thermal_resistivity_at_300_K_m_K_per_kW": 3.1, "conductivity_at_300_K_with_part_of_the_scattering_W_per_m_K": {"the change of mass alone": 36.0, "the change of the bonds alone": 32.3}, "other_conductivities_W_per_m_K": {"at 200 K": {"pure": 58.8, "with_defects": 50.2}, "at 400 K": {"pure": 25.2, "with_defects": 23.4}, "at 600 K": {"pure": 15.2, "with_defects": 14.5}, "with boundaries that limit free paths to 20 nm, at 300 K": {"pure": 4.6, "with_defects": 4.32}, "with boundaries that limit free paths to 100 nm, at 300 K": {"pure": 11.0, "with_defects": 9.95}, "with boundaries that limit free paths to 1000 nm, at 300 K": {"pure": 23.4, "with_defects": 20.8}}, "below_which_half_of_the_heat_is_carried_by_relaxation_times_at_300_K": {"frequency_THz": {"pure": 1.2}, "free_path_nm": {"pure": 530}}, "mean_scattering_rates_of_phonons_at_300_K_per_ns": {"0.5 THz": {"by_the_defects": 0.0058, "by_their_mass_alone": 3.6e-05, "by_their_bonds_alone": 0.0057, "in_the_pure_crystal": 1.8}, "1 THz": {"by_the_defects": 0.16, "by_their_mass_alone": 0.00082, "by_their_bonds_alone": 0.16, "in_the_pure_crystal": 2.5}, "1.5 THz": {"by_the_defects": 6.5, "by_their_mass_alone": 0.012, "by_their_bonds_alone": 6.9, "in_the_pure_crystal": 15}, "2 THz": {"by_the_defects": 10, "by_their_mass_alone": 0.032, "by_their_bonds_alone": 11, "in_the_pure_crystal": 44}, "3 THz": {"by_the_defects": 0.23, "by_their_mass_alone": 0.0082, "by_their_bonds_alone": 0.25, "in_the_pure_crystal": 50}}}, "lowest_resonance": "none up to 3.3 THz, below which over 90% of the pure crystal's heat is carried", "the_guest's_neighbours": [{"to": "4 Ga", "distance_Å": 2.6, "stretching_constant_eV_per_Å2": 6.3}], "Sb's_neighbours_in_the_pure_crystal": [{"to": "4 Ga", "distance_Å": 2.66, "stretching_constant_eV_per_Å2": 5.1}], "principal_stiffnesses_against_moving_that_atom_alone_eV_per_Å2": {"Sn": [10.1, 10.1, 10.1], "Sb in the pure crystal": [9.4, 9.4, 9.4]}}, "PBEsol": {"mean_conductivity_at_300_K_without_free_carriers_W_per_m_K": {"pure": 29.6, "1e17 per cm³": 29.6, "1e18 per cm³": 29.5, "1e19 per cm³": 29.1, "1e20 per cm³": 25.7, "1e21 per cm³": 16.8}, "defects_per_cm3_that_lower_it_by": {"a tenth": 7.1e+19, "half": "over 1e21"}, "with_1e20_defects_per_cm3": {"fall_at_300_K_percent": 13, "added_thermal_resistivity_at_300_K_m_K_per_kW": 5.0, "conductivity_at_300_K_with_part_of_the_scattering_W_per_m_K": {"the change of mass alone": 29.6, "the change of the bonds alone": 25.6}, "other_conductivities_W_per_m_K": {"at 200 K": {"pure": 49.8, "with_defects": 40.2}, "at 400 K": {"pure": 20.4, "with_defects": 18.5}, "at 600 K": {"pure": 11.8, "with_defects": 11.2}, "with boundaries that limit free paths to 20 nm, at 300 K": {"pure": 4.13, "with_defects": 3.83}, "with boundaries that limit free paths to 100 nm, at 300 K": {"pure": 9.46, "with_defects": 8.33}, "with boundaries that limit free paths to 1000 nm, at 300 K": {"pure": 19.6, "with_defects": 16.8}}, "below_which_half_of_the_heat_is_carried_by_relaxation_times_at_300_K": {"frequency_THz": {"pure": 1.2}, "free_path_nm": {"pure": 420}}, "mean_scattering_rates_of_phonons_at_300_K_per_ns": {"0.5 THz": {"by_the_defects": 0.0099, "by_their_mass_alone": 4.4e-05, "by_their_bonds_alone": 0.0099, "in_the_pure_crystal": 1.9}, "1 THz": {"by_the_defects": 0.37, "by_their_mass_alone": 0.0012, "by_their_bonds_alone": 0.38, "in_the_pure_crystal": 3.7}, "1.5 THz": {"by_the_defects": 18, "by_their_mass_alone": 0.021, "by_their_bonds_alone": 19, "in_the_pure_crystal": 24}, "2 THz": {"by_the_defects": 10, "by_their_mass_alone": 0.024, "by_their_bonds_alone": 10, "in_the_pure_crystal": 53}, "3 THz": {"by_the_defects": 0.34, "by_their_mass_alone": 0.0097, "by_their_bonds_alone": 0.36, "in_the_pure_crystal": 98}}}, "lowest_resonance": "none up to 2.6 THz, below which over 90% of the pure crystal's heat is carried", "the_guest's_neighbours": [{"to": "4 Ga", "distance_Å": 2.59, "stretching_constant_eV_per_Å2": 6.3}], "Sb's_neighbours_in_the_pure_crystal": [{"to": "4 Ga", "distance_Å": 2.65, "stretching_constant_eV_per_Å2": 5.1}], "principal_stiffnesses_against_moving_that_atom_alone_eV_per_Å2": {"Sn": [9.6, 9.6, 9.6], "Sb in the pure crystal": [9.0, 9.0, 9.0]}}}, "structure": {"host": {"cell_in_Å": {"r²SCAN": {"a": 6.136}, "PBEsol": {"a": 6.127}}, "sites_in_r²SCAN": [["Ga", "4a", 0.0, 0.0, 0.0], ["Sb", "4c", 0.25, 0.25, 0.25]], "starting_structure": "a calculated one from the Materials Project"}, "the_guest's_place_in_r²SCAN_as_fractions_of_the_cell": [0.249, 0.25, 0.25], "nearby_atoms_in_r²SCAN_in_Å_from_the_guest_with_x_along_a_and_y_in_the_plane_of_a_and_b": [["Sn", 0.0, 0.0, 0.0], ["Ga", -1.5, -1.5, -1.51], ["Ga", 1.5, 1.5, -1.5], ["Ga", 1.51, -1.5, 1.5], ["Ga", -1.5, 1.51, 1.5], ["Sb", -3.06, -3.06, -0.02], ["Sb", 0.02, -3.06, 3.06], ["Sb", -3.06, 0.02, 3.06], ["Sb", 3.07, 3.07, -0.02], ["Sb", -3.06, -0.02, -3.07], ["Sb", 0.02, 3.07, -3.07], ["Sb", 3.07, -0.02, 3.07], ["Sb", 3.07, -3.07, 0.01], ["Sb", -0.01, -3.07, -3.07], ["Sb", 3.07, 0.02, -3.07], ["Sb", -3.07, 3.07, 0.01], ["Sb", -0.01, 3.07, 3.07]]}, "notes": {"on all the methods": ["These values are for this defect alone, spread at random, with no clusters or precipitates. The higher concentrations may be far more than the crystal can dissolve.", "A charged defect comes with free carriers or with other defects that balance its charge, and their own scattering is left out, as is any heat that carriers conduct. For a shallow dopant, the free carriers can scatter more than the dopant does.", "The charge's pull on the ions is included only within the supercell. In 16 tests in r²SCAN, carrying it on to 11 Å by Coulomb's law typically raised the added resistivity by about 10% (from −4 to +21%), so it's probably a little low here, unless other charges screen that pull. The rates at the lowest frequencies typically rose by half, and at most nearly threefold, while some others fell. In 56 more tests it moved the lowest resonance by over 10% in about a tenth, and at most by a factor of two.", "Spin–orbit coupling is left out.", "In r²SCAN, the added resistivity at 1e20 per cm³ changes by 1% without the finest mesh of wavevectors, by relaxation times, and by 10% if the second neighbours' own force constants come from the strain alone.", "The pure crystal's band gap closes, or nearly so, at Γ in PBEsol. The supercells' k-points avoid Γ, and have a gap.", "The pure crystal's own force constants and scattering rates were calculated once beforehand, in 258 core-hours, which the runs below leave out.", "VASP prints its BRMIX warning once in a charged cell's first, rough run, since that starts from neutral atoms' density. That one is harmless."]}, "run_times": ["r²SCAN relaxation in VASP, 4 runs (64 to 216 atoms): 508 to 8,219 s each on 32 vCPUs (Intel Xeon).", "r²SCAN relaxation in VASP (64 atoms): 92 s on 16 vCPUs (AMD EPYC).", "r²SCAN force constants in VASP (64 atoms): 640 s on 16 vCPUs (Intel Xeon).", "the change in the force constants, and the supercell's stability, 4 runs: 1 to 3 s each on 4 vCPUs (Intel Xeon).", "r²SCAN force constants in VASP, 2 runs (216 atoms): 1,133 to 1,278 s each on 32 vCPUs (AMD EPYC, Intel Xeon).", "the T-matrix, and the Boltzmann equation in phono3py, 3 runs: 289 to 301 s each on 16 vCPUs (AMD EPYC, Intel Xeon).", "the scattering's phase shifts, for any resonances, 3 runs: 71 to 90 s each on 16 vCPUs (AMD EPYC, Intel Xeon).", "HSE06 relaxation in VASP (64 atoms): 650 s on 16 vCPUs (AMD EPYC).", "HSE06 force constants in VASP (64 atoms): 1,390 s on 16 vCPUs (AMD EPYC).", "PBEsol relaxation in VASP (64 atoms): 71 s on 16 vCPUs (AMD EPYC).", "PBEsol force constants in VASP (64 atoms): 280 s on 16 vCPUs (AMD EPYC)."]}